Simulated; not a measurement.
{"formula": "RbCeTe4", "space_group": "P4/nbm", "property": "refractive index and optical absorption", "method": {"name": "r²SCAN+rVV10 by independent particles, moved to HSE06's gap, without excitons, local fields, phonons or spin–orbit coupling", "program": "dft", "known_error": "We have no test on magnets, and in our tests on 54 other crystals with direct gaps over 1.2 eV, it missed the refractive index measured below the gap by 3% on average."}, "notes": ["Spin–orbit coupling, which is left out, splits a partly filled f shell, and may change the gap and this spectrum markedly.", "The onsets share the error of HSE06's gap. We have no test on such magnets, and in our tests on 44 magnetic insulators of 3d metals HSE06 missed the measured gap by 0.7 eV on average.", "The remaining notes are on the crystal's structure and ground state.", "r²SCAN leaves the 4f electron of trivalent Ce at the Fermi level, which can make an insulator a metal. A partly filled 4f shell has several states in r²SCAN, and a calculation can end in one that is up to 0.1 eV per atom above the lowest.", "Beside the open 4f shell of trivalent Ce, Eu or Yb, the gap in r²SCAN+rVV10 usually opens at the 4f levels, and was 4 to 8 times too narrow in our tests on five oxides.", "r²SCAN+rVV10 can choose the wrong magnetic order, or give one to a crystal that really has none."], "caution": "Some of these results are doubtful; see the notes after them.", "structure": {"origin_choice": 2, "cell": {"a": 6.968, "c": 9.049}, "sites": [["Rb", "2a", 0.25, 0.25, 0], ["Ce", "2b", 0.25, 0.25, 0.5], ["Te", "8m", 0.1082, 0.8918, 0.2899]], "relaxed_in": "r²SCAN+rVV10", "starting_structure": "a calculated one from the Open Quantum Materials Database"}, "values": {"refractive_index_at_long_wavelengths": 2.97, "electronic_permittivity": 8.84, "refractive_index_at_589_nm": 3.6, "refractive_index_at_589_nm_by_polarisation": {"across c": 4.01, "along c": 2.63}, "birefringence_at_long_wavelengths": 0.834, "birefringence_at_589_nm": 1.382, "abbe_number": null, "onset_of_direct_absorption_at_1_per_μm_eV": 1.24, "onset_above_band_gap_eV": 0.24, "onset_of_direct_absorption_at_10_per_μm_eV": 2.09, "direct_absorption_at_589_nm_per_μm": 11, "efficiency_of_an_ideal_solar_cell_0.5_μm_thick_by_direct_absorption_percent": 24.1}, "ground_state": {"method": "r²SCAN+rVV10", "program": "dft", "energy_above_hull_meV_per_atom": 5, "magnetic_order": "antiferromagnetic", "kind_of_order_is_decided_in_this_method": false}, "notes_on_the_results": {"notes": ["Every transition is moved up by 0.50 eV, which makes the least direct gap 1.21 eV, as in HSE06. The band gap in HSE06 is 1.00 eV, and without phonons nothing is absorbed between the two.", "The transition across r²SCAN+rVV10's least direct gap is weak: its Kane energy 2|p|²/m is 0.01 eV, as a mean over polarisations (0.02 across c and 0.00 along c). The first transition at that point whose mean Kane energy is 1 eV or more lies 1.46 eV higher.", "Some polarisation reaches 1 per μm at 1.22 eV, and at 1.31 eV all of them do, a spread of 0.09 eV. By axis, it is first reached at 1.23 eV across c and 1.31 eV along c.", "Up to 8 eV, the mean ε₂, smoothed by 0.1 eV, has 5 peaks, of which the lowest in energy and the most prominent are 2.1 at 1.4 eV, 10 at 3.5 eV, 9.1 at 4.2 eV and 8.1 at 5.7 eV.", "Light of 589 nm lies above the direct gap, so the index there is the real part of a complex one, which we haven't tested and which can change fast with the wavelength. The mean index rises by 0.2062 from 656 to 486 nm, for an Abbe number of 12.6, which doesn't count, since the crystal absorbs at or near those wavelengths.", "Sunlight (AM1.5G) offers 48.4 mA/cm² above the band gap of 1.00 eV, of which a film 500 nm thick on a mirror, with no reflection at its front, absorbs 37.4 by direct transitions. With only the radiative loss of a perfect absorber with that gap, a film's efficiency would be 24.1%.", "In a magnet one shift for all transitions is crude, and those within an ion's own shell, which colour many such crystals, are missing. Local fields, which are strong in a molecule or a molecular ion, would lower the index most along its bonds, and can halve the birefringence. If p, d or f levels of Te form a band edge, spin–orbit coupling mixes them, which can brighten a weak or forbidden transition, though not one that parity forbids, and can shrink the spread between polarisations. r²SCAN+rVV10 misplaces the f levels of Ce, so the transitions from or to them are unreliable.", "The order of its spins splits polarisations that the given structure makes alike, so the spread of the onsets is unsure, and the birefringence may owe something to that order.", "The remaining notes are on the crystal's structure and ground state.", "The magnetic order is undecided, since the lowest states are too close to rank with confidence.", "The gap depends on the order: in r²SCAN+rVV10 and on the same k-points, another state, with a net moment of 1.0 μB per formula unit, has a gap that is 0.07 eV narrower.", "An earlier run with moments ended about 38 meV per atom below the ground state that is given, in a state of the electrons that the final runs didn't find again. So the crystal's energy is probably too high by about that, and the differences between its magnetic orders are in doubt."]}, "run_times": {"this_property": ["HSE06 single point with band energies, 2 runs (24 atoms, 8 k-points, bands at 10 k-points, spin-polarised): 19 to 24 min each on 32 vCPUs (Intel Xeon).", "PBEsol+U single point, 2 runs (24 atoms, 4 k-points, spin-polarised): 23 s to 2.5 min each on 4 vCPUs (Intel Xeon).", "PBEsol+U single point (24 atoms, 4 k-points, spin-polarised): 2.7 min on 16 vCPUs (Intel Xeon).", "PBEsol+U search for the lowest filling of the orbitals (24 atoms, 4 k-points, spin-polarised, light settings): 2.3 min on 4 vCPUs (Intel Xeon).", "r²SCAN+rVV10 single point with independent-particle optics, with its SCF unconverged (24 atoms, 48 k-points, 196 empty bands, spin-polarised): 3.8 min on 16 vCPUs (AMD EPYC).", "r²SCAN+rVV10 single point with independent-particle optics (24 atoms, 48 k-points, 196 empty bands, k·p interpolation between the k-points, spin-polarised): 1.7 h on 32 vCPUs (Intel Xeon).", "r²SCAN+rVV10 single point with independent-particle optics (24 atoms, 48 k-points, 1 k-point for the optics, 89 empty bands, spin-polarised): 13 min on 16 vCPUs (Intel Xeon).", "Together these used 82 vCPU-hours."]}}